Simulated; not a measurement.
{"material": "amorphous SiO₂/largely crystalline HfO₂ with an oxide layer of 75% Sr and 25% B", "family": "dipole layers between amorphous silica and largely crystalline hafnia", "design": {"dopant": "B", "codopant": "Sr", "share": 75}, "added_cations_1e14_per_cm2": {"B": 1.81, "Sr": 5.44}, "method": "Learned potentials made this structure. NEP89 quenched the two films, and PET-MAD relaxed them, and then, with every mass set to 25 u, melted the middle of the stack at 5000 K, held it at 3200 K for 4.5 ps, cooled it to 1400 K in 9 ps and then to 100 K, and relaxed it. r²SCAN at 500 eV (PAW, Γ point, dipole correction) then relaxed it for up to 12 steps, towards 0.12 eV/Å. Atoms tagged 0 stayed where the potentials put them, and those tagged 2 moved as one body. The undoped stacks' and crystalline oxides' values were calculated beforehand in the DFT code, with the same PAW files. A threshold shift is the vacuum step of a blank, which is the same stack with a layer of HfO₂, less this stack's.", "check_against_measurements": "This method missed its check: for six elements, differences between mean shifts were 0.32 V off, where 0.25 was allowed and predicting no change gives 0.44. That supports a large change's direction, and not its size. The other quantities are unchecked. No measured shift was compared for B. Measured with Sr alone, in other stacks: the most negative of five caps of unknown dose (Kirsch et al., Applied Physics Letters, 2008), whose shifts were 0.25 to 0.6 V in size (Sivasubramani et al., VLSI Symposium 2007).", "limits": "There is no silicon channel, gate metal or fixed charge, and the layer was put at the interface by hand. The potentials have no explicit long-range electrostatics. PET-MAD's energies favour large dipoles more than r²SCAN's do, so it probably exaggerates differences between layers. The slab's free faces can set its gap. The melt's height is fixed by an assumed volume for each oxide, which the added thickness mostly repeats.", "note": "This is one small glass. Its step scatters from glass to glass by 0.6 to 1.2 V, depending on the layer, so only the mean of many is a prediction. A state's shares are as the DFT code divides it among the atoms, and another division would give other shares.", "zero_of_the_shifts": "The blank only adds HfO₂ to HfO₂, which should shift nothing, yet its vacuum step lies 0.26 ± 0.05 V from that of the stack with no layer, for an unknown cause. So the zero of these shifts is unsure by about that much, and those from the blank were mostly more negative than the measured ones.", "threshold_shift_of_all_cells_V": {"mean": -0.932, "standard_error": 0.089, "cells": 127, "mean_from_the_stack_with_no_layer": -0.661}, "r2SCAN": {"vacuum_step_hafnia_less_silica_eV": -1.777, "slab_gap_eV": 3.831, "highest_filled_state_shares": {"O": 0.94, "Si": 0.05, "Hf": 0.0, "Sr": 0.01, "B": 0.0}, "lowest_empty_state_shares": {"O": 0.4, "Si": 0.0, "Hf": 0.6, "Sr": 0.0, "B": 0.0}, "threshold_shift_V": 0.155, "largest_force_left_eV_per_angstrom": 0.112, "dopants": {"B": {"effective_coordination_number": 2.98, "oxygen_bond_angstrom": 1.371, "share_of_its_oxygens_on_Si": 0.5, "share_of_its_oxygens_on_Hf": 0.5}, "Sr": {"effective_coordination_number": 5.0, "oxygen_bond_angstrom": 2.524, "share_of_its_oxygens_on_Si": 0.41, "share_of_its_oxygens_on_Hf": 0.67}}, "Si_O_Si_bridges": 41, "oxygens_on_one_Si": 14, "O_O_bonds": 0}, "structure_from_the_learned_potentials": {"cell_angstrom": [10.5, 10.5, 29.0], "elements": "O Si O Si O O O Si Si Si Si O O O O O O O Si O O O O O O O O Si Si O O O Si Si Si Si O O O O O Si O Si Si O O Si O O O Si Si Si O O Si O O O O O O O O O O Si Si O O Si O O O O Hf O Hf O Hf O O O O O O O Hf O O O O Hf O Hf Hf Hf Hf Hf O O O O O O O O Hf Hf O O O O O O O O Hf Hf O O Hf O Hf O O Hf O Hf O Hf O O Hf O Hf O Hf Hf O Hf O O O Sr O O O Sr Sr O O O Sr Sr O O B B Sr", "tags": "11100011011101111000110011011101001011001111000111100000000100000100000112211211111112122112122122112222121111211122211212222222211211212212112211111111111111111", "positions_angstrom": [[10.128, 5.829, 12.425], [4.26, 3.267, 13.05], [6.855, 2.664, 10.002], [8.991, 2.382, 6.428], [5.299, 9.043, 7.327], [9.316, 6.219, 5.342], [4.118, 1.792, 13.614], [8.106, 0.261, 11.764], [4.609, 7.704, 7.91], [1.873, 3.178, 11.075], [7.017, 2.984, 11.582], [10.199, 8.5, 10.007], [9.418, 9.768, 7.69], [9.498, 0.192, 12.633], [6.902, 5.699, 9.781], [2.9, 3.764, 12.231], [4.27, 5.176, 9.689], [3.86, 3.095, 8.216], [1.38, 1.75, 6.787], [6.755, 5.609, 5.335], [4.343, 4.454, 14.228], [4.903, 7.639, 9.489], [10.026, 8.776, 5.341], [5.055, 3.831, 6.076], [8.206, 4.088, 11.918], [8.499, 0.71, 10.206], [8.08, 2.36, 7.782], [5.405, 6.248, 10.216], [10.042, 6.416, 13.981], [1.788, 9.825, 9.778], [10.437, 7.407, 7.54], [7.348, 1.617, 12.377], [5.292, 5.45, 6.008], [2.692, 6.386, 6.359], [2.509, 0.686, 9.435], [8.342, 5.941, 8.968], [5.314, 6.463, 11.802], [9.484, 5.262, 9.919], [0.071, 2.704, 6.7], [8.96, 0.892, 5.724], [1.943, 4.09, 9.755], [1.69, 6.16, 19.226], [0.305, 3.429, 11.514], [1.172, 8.641, 10.686], [9.948, 10.167, 6.191], [8.339, 5.241, 7.527], [8.464, 3.611, 5.509], [7.569, 1.496, 9.094], [7.147, 9.568, 12.144], [0.93, 9.308, 12.168], [5.63, 3.562, 12.193], [4.161, 2.634, 6.693], [5.199, 0.071, 7.842], [8.218, 5.172, 5.908], [0.951, 0.298, 6.189], [2.693, 2.35, 6.022], [10.4, 7.28, 5.909], [2.547, 5.174, 7.452], [3.906, 0.121, 8.82], [2.008, 7.336, 10.832], [8.208, 7.57, 8.809], [5.4, 6.366, 7.375], [3.919, 6.022, 5.325], [6.625, 0.3, 8.55], [1.715, 1.569, 8.35], [2.425, 1.668, 10.768], [4.995, 1.237, 6.716], [9.597, 8.398, 8.54], [3.162, 4.442, 8.78], [3.12, 7.67, 7.253], [1.366, 6.71, 5.507], [9.694, 4.642, 11.414], [1.977, 7.6, 18.5], [1.789, 9.693, 23.671], [1.79, 6.195, 23.675], [8.26, 2.189, 16.266], [4.131, 4.486, 19.59], [1.787, 2.693, 23.671], [6.338, 9.449, 17.649], [0.229, 6.046, 19.918], [4.327, 0.928, 19.528], [5.306, 6.186, 19.868], [3.014, 2.202, 18.566], [10.216, 4.395, 17.981], [5.541, 1.016, 17.898], [4.194, 4.446, 21.662], [2.507, 10.091, 16.547], [9.444, 4.451, 21.66], [2.94, 7.944, 23.247], [5.413, 9.624, 19.932], [2.96, 9.86, 19.379], [9.447, 7.943, 21.662], [1.011, 6.937, 14.442], [2.936, 0.944, 23.244], [6.715, 0.946, 21.858], [9.484, 3.751, 16.198], [0.354, 9.693, 22.142], [5.605, 6.195, 22.146], [3.92, 8.011, 19.578], [6.467, 6.121, 17.878], [9.441, 0.95, 21.659], [1.469, 4.446, 21.857], [9.48, 9.697, 23.61], [9.478, 2.698, 23.611], [8.9, 7.532, 14.085], [9.482, 6.195, 23.617], [6.392, 9.869, 15.777], [7.516, 7.787, 17.362], [1.304, 9.734, 18.125], [8.973, 4.379, 19.544], [6.719, 4.447, 21.856], [0.196, 8.753, 16.825], [0.078, 2.752, 20.012], [7.841, 5.953, 19.432], [4.19, 0.945, 21.661], [7.041, 6.195, 23.674], [4.231, 9.696, 23.619], [0.911, 2.958, 16.265], [6.715, 2.733, 17.446], [8.186, 0.946, 23.243], [0.27, 1.036, 18.068], [4.231, 6.193, 23.615], [8.19, 7.944, 23.246], [1.474, 7.945, 21.855], [2.937, 4.443, 23.245], [7.038, 2.697, 23.672], [6.721, 7.944, 21.857], [5.601, 2.696, 22.145], [7.04, 9.694, 23.672], [9.327, 0.919, 19.51], [2.904, 6.236, 20.29], [5.602, 9.694, 22.146], [5.147, 2.725, 20.113], [0.09, 9.789, 19.95], [0.351, 2.696, 22.142], [7.818, 4.525, 17.297], [8.188, 4.446, 23.245], [1.465, 0.944, 21.855], [1.178, 2.923, 18.243], [0.353, 6.196, 22.146], [2.266, 4.772, 18.504], [1.731, 8.788, 15.146], [4.196, 7.951, 21.664], [4.228, 2.695, 23.614], [5.82, 5.6, 15.73], [8.797, 9.586, 15.378], [8.062, 10.204, 18.585], [4.994, 7.846, 17.899], [9.472, 5.081, 14.771], [6.963, 6.17, 13.465], [3.313, 1.806, 15.902], [0.533, 10.134, 14.292], [8.02, 2.6, 19.213], [5.499, 3.175, 15.829], [5.268, 10.088, 13.572], [2.994, 6.52, 12.736], [5.381, 4.316, 18.093], [3.35, 8.603, 14.127], [0.154, 10.058, 12.968], [5.247, 4.433, 15.339], [9.167, 7.932, 19.136]]}, "structure_after_r2SCAN": {"cell_angstrom": [10.5, 10.5, 29.0], "elements": "O Si O Si O O O Si Si Si Si O O O O O O O Si O O O O O O O O Si Si O O O Si Si Si Si O O O O O Si O Si Si O O Si O O O Si Si Si O O Si O O O O O O O O O O Si Si O O Si O O O O Hf O Hf O Hf O O O O O O O Hf O O O O Hf O Hf Hf Hf Hf Hf O O O O O O O O Hf Hf O O O O O O O O Hf Hf O O Hf O Hf O O Hf O Hf O Hf O O Hf O Hf O Hf Hf O Hf O O O Sr O O O Sr Sr O O O Sr Sr O O B B Sr", "tags": "11100011011101111000110011011101001011001111000111100000000100000100000112211211111112122112122122112222121111211122211212222222211211212212112211111111111111111", "positions_angstrom": [[10.22, 5.8, 12.298], [4.284, 3.096, 12.926], [6.874, 2.614, 9.998], [8.991, 2.382, 6.428], [5.299, 9.043, 7.327], [9.316, 6.219, 5.342], [4.179, 1.571, 13.355], [8.292, 0.244, 11.657], [4.609, 7.704, 7.91], [1.856, 3.1, 11.02], [7.092, 2.935, 11.565], [10.204, 8.469, 10.005], [9.418, 9.768, 7.69], [9.728, 0.173, 12.443], [6.91, 5.676, 9.77], [2.931, 3.65, 12.141], [4.263, 5.174, 9.709], [3.86, 3.095, 8.216], [1.38, 1.75, 6.787], [6.755, 5.609, 5.335], [4.288, 4.206, 14.169], [4.926, 7.638, 9.487], [10.026, 8.776, 5.341], [5.055, 3.831, 6.076], [8.238, 4.087, 11.868], [8.614, 0.724, 10.1], [8.08, 2.36, 7.782], [5.426, 6.238, 10.2], [10.156, 6.304, 13.88], [1.784, 9.758, 9.713], [10.437, 7.407, 7.54], [7.547, 1.586, 12.326], [5.292, 5.45, 6.008], [2.692, 6.386, 6.359], [2.483, 0.635, 9.405], [8.342, 5.941, 8.968], [5.364, 6.462, 11.786], [9.503, 5.228, 9.86], [0.071, 2.704, 6.7], [8.96, 0.892, 5.724], [1.938, 4.049, 9.732], [1.789, 5.809, 18.9], [0.297, 3.354, 11.466], [1.221, 8.526, 10.594], [9.948, 10.167, 6.191], [8.339, 5.241, 7.527], [8.464, 3.611, 5.509], [7.595, 1.48, 9.066], [7.369, 9.516, 12.003], [1.06, 9.102, 12.13], [5.69, 3.475, 12.168], [4.161, 2.634, 6.693], [5.199, 0.071, 7.842], [8.218, 5.172, 5.908], [0.951, 0.298, 6.189], [2.693, 2.35, 6.022], [10.4, 7.28, 5.909], [2.547, 5.174, 7.452], [3.906, 0.121, 8.82], [2.05, 7.209, 10.629], [8.208, 7.57, 8.809], [5.4, 6.366, 7.375], [3.919, 6.022, 5.325], [6.625, 0.3, 8.55], [1.715, 1.569, 8.35], [2.375, 1.583, 10.747], [4.995, 1.237, 6.716], [9.597, 8.398, 8.54], [3.162, 4.442, 8.78], [3.12, 7.67, 7.253], [1.366, 6.71, 5.507], [9.727, 4.602, 11.341], [2.062, 7.263, 18.207], [1.865, 9.34, 23.348], [1.866, 5.843, 23.353], [8.399, 1.828, 15.942], [4.212, 4.126, 19.267], [1.864, 2.34, 23.349], [6.394, 9.094, 17.318], [0.325, 5.676, 19.591], [4.419, 0.584, 19.204], [5.392, 5.831, 19.552], [3.086, 1.852, 18.275], [10.29, 4.025, 17.657], [5.599, 0.692, 17.552], [4.27, 4.093, 21.339], [2.646, 9.808, 16.348], [9.52, 4.098, 21.338], [3.016, 7.591, 22.924], [5.512, 9.278, 19.593], [3.049, 9.507, 19.148], [9.524, 7.59, 21.34], [1.16, 6.726, 14.314], [3.012, 0.591, 22.922], [6.791, 0.593, 21.536], [9.588, 3.443, 15.857], [0.43, 9.341, 21.819], [5.681, 5.842, 21.824], [3.999, 7.659, 19.265], [6.546, 5.781, 17.587], [9.517, 0.597, 21.336], [1.545, 4.093, 21.534], [9.556, 9.345, 23.287], [9.554, 2.345, 23.289], [9.076, 7.469, 14.032], [9.558, 5.842, 23.295], [6.45, 9.545, 15.459], [7.577, 7.449, 17.09], [1.405, 9.434, 17.878], [9.073, 4.024, 19.242], [6.795, 4.094, 21.533], [0.301, 8.486, 16.577], [0.167, 2.403, 19.694], [7.958, 5.597, 19.105], [4.266, 0.592, 21.339], [7.117, 5.842, 23.352], [4.307, 9.343, 23.297], [0.998, 2.625, 15.935], [6.847, 2.389, 17.117], [8.262, 0.593, 22.921], [0.322, 0.705, 17.747], [4.307, 5.84, 23.292], [8.266, 7.592, 22.923], [1.55, 7.592, 21.533], [3.013, 4.09, 22.923], [7.114, 2.344, 23.35], [6.797, 7.591, 21.535], [5.677, 2.344, 21.823], [7.116, 9.341, 23.35], [9.397, 0.584, 19.188], [2.987, 5.872, 19.982], [5.678, 9.341, 21.824], [5.236, 2.371, 19.796], [0.154, 9.456, 19.646], [0.427, 2.343, 21.82], [7.91, 4.17, 16.96], [8.264, 4.093, 22.922], [1.541, 0.592, 21.532], [1.255, 2.576, 17.901], [0.429, 5.843, 21.823], [2.35, 4.423, 18.177], [1.836, 8.604, 14.901], [4.272, 7.598, 21.342], [4.304, 2.342, 23.291], [5.923, 5.34, 15.498], [8.932, 9.644, 15.247], [8.153, 9.9, 18.193], [5.054, 7.492, 17.582], [9.574, 4.932, 14.585], [7.084, 6.207, 13.394], [3.509, 1.482, 15.662], [0.686, 10.09, 14.171], [8.109, 2.257, 18.908], [5.689, 2.902, 15.505], [5.333, 9.826, 13.212], [3.019, 6.338, 12.547], [5.468, 3.957, 17.784], [3.451, 8.408, 13.902], [0.32, 9.975, 12.85], [5.336, 4.175, 15.122], [9.288, 7.583, 18.765]]}, "run_times": ["melt and quench of 2 cells with the learned potential PET-MAD, 64 runs (161 atoms): 2,542 to 6,473 s each on 4 vCPUs (AMD EPYC, Intel Xeon).", "r²SCAN relaxation, 127 runs (161 atoms): 115 to 875 s each on 16 vCPUs (AMD EPYC, Intel Xeon).", "HSE06 single point, 4 runs (161 atoms): 391 to 465 s each on 16 vCPUs (AMD EPYC)."]}